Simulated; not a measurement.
{"formula": "Pb2MgTeO6", "space_group": "Fm-3m", "property": "refractive index and optical absorption", "method": {"name": "r²SCAN by independent particles, moved to HSE06's gap, without excitons, local fields, phonons or spin–orbit coupling", "program": "dft", "known_error": "In our tests on 54 crystals with direct gaps over 1.2 eV, it missed the refractive index measured below the gap by 3% on average, while Abbe numbers were about a quarter too high, and absorption near the edge was often only half the measured."}, "notes": ["If p, d or f levels of Pb and Te form a band edge, spin–orbit coupling mixes them, which can brighten a weak or forbidden transition, though not one that parity forbids.", "The onsets share the error of HSE06's gap. In our tests on 56 compounds of Tl, Pb or Bi, HSE06 without spin–orbit coupling missed the measured gap by 0.5 eV on average, and was usually too wide.", "The remaining notes are on the crystal's structure and ground state.", "The gap in r²SCAN is typically 20 to 30% too narrow, by our tests.", "With spin–orbit coupling a gap in r²SCAN is usually too narrow, so it needn't be nearer the real one than the gap without."], "caution": "Some of these results are doubtful; see the notes after them.", "structure": {"cell": {"a": 7.985}, "sites": [["Pb", "8c", 0.25, 0.25, 0.25], ["Mg", "4a", 0, 0, 0], ["Te", "4b", 0.5, 0.5, 0.5], ["O", "24e", 0.2595, 0, 0]], "relaxed_in": "r²SCAN", "starting_structure": "a measured one from the Crystallography Open Database"}, "values": {"refractive_index_at_long_wavelengths": 2.22, "electronic_permittivity": 4.91, "refractive_index_at_589_nm": 2.28, "abbe_number": 26, "onset_of_direct_absorption_at_1_per_μm_eV": 4.38, "onset_above_band_gap_eV": 0.24, "onset_of_direct_absorption_at_10_per_μm_eV": 5.01, "direct_absorption_at_589_nm_per_μm": 0, "efficiency_of_an_ideal_solar_cell_0.5_μm_thick_by_direct_absorption_percent": 0.0}, "ground_state": {"method": "r²SCAN", "program": "dft", "energy_above_hull_meV_per_atom": 6, "magnetic_order": "none"}, "notes_on_the_results": {"notes": ["Every transition is moved up by 0.77 eV, which makes the least direct gap 4.22 eV, as in HSE06. The band gap in HSE06 is 4.14 eV, and without phonons nothing is absorbed between the two.", "The transition across r²SCAN's least direct gap, at Γ, is forbidden or nearly so: its Kane energy 2|p|²/m is under 0.01 eV. The first transition at that point whose mean Kane energy is 1 eV or more lies 1.40 eV higher.", "Up to 11 eV, the mean ε₂, smoothed, has peaks of 7.3 at 5.9 eV, 12 at 6.4 eV, 9.1 at 7.3 eV and 4.0 at 10.4 eV.", "Spin–orbit coupling, which is left out, narrows the least direct gap by 0.40 eV, and may move the onsets by as much."]}, "run_times": {"this_property": ["HSE06 single point (10 atoms, 4×4×4 k-mesh): 7 s on 16 vCPUs (AMD EPYC).", "r²SCAN single point with independent-particle optics, 2 runs (10 atoms, 5×5×5 k-mesh): 5 s (1 k-point for the optics, 16 empty bands) and 27 s (29 empty bands) on 4 vCPUs (AMD EPYC).", "Together these used 4.0 vCPU-minutes."]}}